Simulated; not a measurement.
{"formula": "Mg2AuGa2", "space_group": "C2/m", "property": "Bader charges", "method": {"name": "r²SCAN, with Bader's analysis of the density", "program": "our DFT code", "known_error": "In our tests on over 100 crystals, our DFT code's and VASP's mean charges of an element differed by 0.01 e in the median, and by about 0.3 e at most, in perchlorates, where our DFT code's match a calculation with all the electrons."}, "notes": ["Sites are numbered by element in the order of the structure's list, and are given only where an element's atoms differ by 0.05 e or more.", "A Bader charge is not an oxidation state: in a salt it's usually smaller, and in an alloy it also counts how the atoms share the space.", "Our own script averages the atoms' charges, and gives any maximum of the density on a bond between two like atoms of a non-metal or metalloid to those atoms.", "Electrons between the atoms, as in an electride, count as an atom's unless the density has a maximum there.", "The values leave out spin–orbit coupling."], "caution": "The crystal's structure or ground state is in some doubt; see the notes after the results.", "values": {"mean_charges_e": {"Mg": 1.57, "Au": -1.88, "Ga": -0.63}, "charges_of_unlike_sites_e": {"Ga1": 0.04, "Ga2": -1.29}, "mean_basin_volumes_Å3": {"Mg": 6.9, "Au": 31.5, "Ga": 24.8}}, "structure": {"cell": {"a": 9.761, "b": 4.003, "c": 10.515, "beta": 112.38}, "sites": [["Mg", "4i", 0.0158, 0, 0.1948], ["Mg", "4i", 0.1852, 0, 0.6119], ["Au", "4i", 0.2961, 0, 0.1822], ["Ga", "4i", 0.3579, 0, 0.9545], ["Ga", "4i", 0.4592, 0, 0.5997]], "relaxed_in": "r²SCAN", "starting_structure": "a calculated one from the Alexandria database"}, "ground_state": {"method": "r²SCAN", "program": "our DFT code", "energy_above_hull_meV_per_atom": 26, "magnetic_order": "none"}, "notes_on_the_results": {"notes": ["The remaining notes are on the crystal's structure and ground state.", "Started from a learned potential's guess instead, DFT relaxes the crystal into another form, with space group C2/m and 18.56 Å³ per atom, which is 5 meV per atom lower."]}, "run_times": {"this_property": ["Our DFT code, r²SCAN single point with Bader charges (10 atoms, 540 k-points): 10 s on 16 vCPUs (AMD EPYC)."]}}